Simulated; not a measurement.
{"formula": "Au2TeS", "space_group": "Cm", "property": "orbital make-up of the electronic states", "method": {"name": "r²SCAN+rVV10, with Löwdin's projections of the states", "program": "our DFT code", "known_error": "In our tests on 61 crystals, our DFT code and VASP agreed within 0.05 eV on a centre and 1 point on a share nine times in ten, but another choice of orbitals often changes a share by 10 to 60% of itself, and typically moves a centre by 0.1 eV, or by 0.3 for an early metal's d and 0.7 for a metal's p."}, "notes": ["Our DFT code projects the states on free atoms' orbitals, made orthogonal by Löwdin's method, and our own script averages over energy, so counts and shares are approximate.", "A shell's centre is the mean energy of the middle 80% of its filled states, over all its element's atoms, and its marks are the means around their 10% and 90% points. Its count includes its share of the bonds, so a formally empty shell has one too.", "Energies are from the Fermi level, and states are counted down to −12 eV, or −17 for Te 5s, Te 5p and S 3p. A shell may have gaps between its marks, so its centre is a mean and needn't be a level. Weight in a distant band can pull a mark far out, and the centre too.", "Densities of states are of both spins, and are converged to about 5%, except beside narrow peaks and in dips. Those at the Fermi level are averaged over about 0.1 eV, so beside a steep edge they take in its tail.", "The rest of the states lies in shells that aren't named, such as most elements' outer s, or in no orbital, as between the atoms. Most metals' empty p shells aren't projected on, so their neighbours' counts and shares take in part of that weight.", "These states are calculated without spin–orbit coupling, which would split Au 5d and Te 5p."], "caution": "The crystal's structure or ground state is in some doubt; see the notes after the results.", "values": {"filled_shells": {"Au 5d": {"electrons_per_atom": 9.5, "centre_eV": -4.06, "lower_mark_eV": -6.1, "upper_mark_eV": -2.4}, "Te 5s": {"electrons_per_atom": 1.9, "centre_eV": -11.66, "lower_mark_eV": -12.3, "upper_mark_eV": -6.1}, "Te 5p": {"electrons_per_atom": 4.2, "centre_eV": -3.38, "lower_mark_eV": -6.3, "upper_mark_eV": -1.0}, "S 3p": {"electrons_per_atom": 4.6, "centre_eV": -3.56, "lower_mark_eV": -6.5, "upper_mark_eV": -1.1}}, "states_at_the_fermi_level_per_eV_per_atom": 0.081, "mean_states_per_eV_per_atom_in_ranges_from_the_fermi_level": {"−1.5 to 0 eV": 0.5, "−0.3 to 0 eV": 0.13, "0 to 0.3 eV": 0.054, "0 to 1.5 eV": 0.28}, "shares_at_the_fermi_level_percent": {"Te 5p": 39, "S 3p": 30, "Au 5d": 22, "Te 5s": 1, "the rest": 8}, "states_at_the_fermi_level_per_eV_per_atom_of_its_element": {"Au 5d": 0.035, "Te 5s": 0.004, "Te 5p": 0.13, "S 3p": 0.096}}, "structure": {"cell": {"a": 8.349, "b": 3.752, "c": 6.425, "beta": 106.37}, "sites": [["Au", "2a", 0, 0, 0], ["Au", "2a", 0.5007, 0, 0.5346], ["Te", "2a", 0.6725, 0, 0.2565], ["S", "2a", 0.3514, 0, 0.7906]], "relaxed_in": "r²SCAN+rVV10", "starting_structure": "a calculated one from the Open Quantum Materials Database"}, "ground_state": {"method": "r²SCAN+rVV10", "program": "our DFT code", "energy_above_hull_meV_per_atom": 25, "magnetic_order": "none"}, "notes_on_the_results": {"notes": ["Within 1.5 eV of the Fermi level the density of states, per eV and atom and averaged over about 0.1 eV, is highest (1.15) at −1.20 eV. Within 1.5 eV of the Fermi level it is lowest (0.050) at +0.10 eV.", "The remaining notes are on the crystal's structure and ground state.", "The ground state's bands, in r²SCAN+rVV10, touch or overlap only slightly, and that functional can close a real gap."]}, "run_times": {"this_property": ["Our DFT code, r²SCAN+rVV10 single point with density of states (4 atoms, 726 k-points, 3,971-point k-mesh for the density of states): 28 s on 16 vCPUs (AMD EPYC)."]}}